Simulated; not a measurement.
{"formula": "Cu2ZnMnTe4", "space_group": "I-42m", "property": "magnetocrystalline anisotropy and orbital moments", "method": {"name": "r²SCAN with spin–orbit coupling, in the projected form, by second variation, summed by tetrahedra", "program": "dft", "known_error": "On 20 ferromagnetic metals in our tests, given their measured structures and orders, it had the measured easy direction for 16 and the anisotropy constant within a factor of two for 10, but another order can reverse its sign. r²SCAN has no unique form for spins that can tilt. On 60 random magnets with small cells, in the DFT code but with smearing, older PAW data and coarser k-meshes, the spin–orbit part in its multicollinear form, which we trust less, differed from the projected form's by a median of 21%, and had the other sign for 6. In the projected form, second variation came within 10% of self-consistent runs for 56 of the 58 of those that had both."}, "notes": ["The anisotropy is for 0 K, and includes the dipolar energy. We haven't tested the orbital moments against measurements.", "The remaining notes are on the crystal's structure and ground state.", "r²SCAN+rVV10 can give a metal moments that are too large, or that the real one lacks, and can choose the wrong order."], "values": {"anisotropy_constant_MJ_per_m3": 1.74, "anisotropy_energy_meV_per_magnetic_atom": 2.3, "easy_axis": "c", "direction_is_clear_of_the_k_point_error": true, "spin_magnetisation_T": 0.17, "orbital_moments_μB": {"spins along c": {"Cu": 0.004, "Mn": 0.039, "Te": 0.026}, "spins along a": {"Cu": 0.005, "Mn": 0.038, "Te": 0.024}}}, "structure": {"cell": {"a": 5.974, "c": 11.982}, "sites": [["Cu", "4d", 0, 0.5, 0.25], ["Zn", "2a", 0, 0, 0], ["Mn", "2b", 0, 0, 0.5], ["Te", "8i", 0.2514, 0.2514, 0.3686]], "relaxed_in": "r²SCAN+rVV10", "starting_structure": "a calculated one from the Open Quantum Materials Database"}, "ground_state": {"method": "r²SCAN+rVV10", "program": "dft", "energy_above_hull_meV_per_atom": 76, "magnetic_order": "ferromagnetic"}, "notes_on_the_results": {"notes": ["Spin–orbit coupling is added to the collinear state by second variation. In r²SCAN the spin moments within atomic spheres are Cu −0.18, Mn 4.06, Te −0.11 μB.", "The easy axis is c. Spins at right angles to it, along a, cost 2.32 meV per magnetic atom more, so K = 1.74 MJ/m³, to within about 0.21 from the k-points and how they are summed.", "In meV per magnetic atom, the energy along a less that along c is made of +1.76 from spin–orbit coupling in second variation with smearing, +0.56 from removing the smearing and −0.01 from the dipolar fields between the atoms (without a sample's shape). Half the change in each element's spin–orbit energy is Cu −0.45, Zn +0.02, Mn −0.09, Te +1.67. That splits what two elements cause together equally between them, and would add up to the first part if second order were exact. Here the shares add up to +1.15, which is far from it, so they are at best a rough guide to which element causes the anisotropy.", "Orbital moments are means over a site's atoms, projected on orthogonalised (Löwdin) atomic orbitals, in second variation, and positive where parallel to the atom's spin.", "The anisotropy field 2|K|/M would be 25.1 T and the hardness 8.49, but no field, magnetic hardness or energy product is given as a value where μ₀M is under 0.2 T.", "The dipolar part is summed over the spin density of the run without spin–orbit coupling. It leaves out each atom's field on itself, taking an atom to be all the points that lie nearest to it.", "In its projected form, r²SCAN sees the spin density only along the direction that is being tested, so a tilt of the spins away from that direction has no exchange field.", "The finest k-mesh has 6,615 points. The directions' energies are summed on it by tetrahedra, which have no smearing but converge more slowly with the k-mesh. The density, the spin and orbital moments and the elements' shares have a Gaussian smearing of 0.1 eV. The PAW data and the cutoff, of 528 eV, are the defaults of the DFT code."]}, "run_times": {"this_property": ["r²SCAN single point (8 atoms, 245 k-points, spin-polarised): 38 s on 4 vCPUs (Intel Xeon).", "NumPy and SciPy, dipolar sum over the spin density: 6 s on 4 vCPUs (Intel Xeon).", "r²SCAN single point with force-theorem magnetic anisotropy, continued from the converged state, 2 runs (8 atoms, 245 k-points, spin-polarised): 4.5 min (1,960-point k-mesh for the non-self-consistent bands) and 8.4 min (6,615-point k-mesh for the non-self-consistent bands) on 4 vCPUs (Intel Xeon).", "Together these used 55 vCPU-minutes."]}}